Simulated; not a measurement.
{"formula": "SrTiO3", "space_group": "Pm-3m", "property": "the optical frequencies, with the atoms that move in each", "method": {"name": "lattice dynamics at Γ, starting from the crystal as relaxed in r²SCAN", "program": "our DFT code", "run_in": "r²SCAN", "as_run": ["Our DFT code calculated the vibrations at Γ by perturbation theory in r²SCAN, for the relaxed crystal."], "in_general": "The harmonic frequencies at the zone centre of the primitive cell are calculated in the ground state's own method and magnetic order, for a metal or an insulator. They leave out the longitudinal shift, anharmonicity and the rest of the zone, so they can't show that a crystal is stable. Against 15 or more crystals' measurements, r²SCAN's and HSE06's highest frequency was typically 2 or 3% off, more if soft. Our DFT code gives the force constants, or VASP the forces on displaced atoms, from which our own scripts take them. The scripts impose the crystal's symmetry and the acoustic sum rule, and find the modes.", "caveats": ["An imaginary frequency means that in r²SCAN the crystal would distort along that vibration."]}, "notes": ["Our DFT code calculated the vibrations at Γ by perturbation theory in r²SCAN, for the relaxed crystal."], "caution": "Some of these results are doubtful; see the notes after them.", "values": {"lowest_optical_vibration_at_Γ_in_cm⁻¹": -87, "highest_vibration_at_Γ_without_the_longitudinal_shift_in_cm⁻¹": 536}, "structure": {"cell": {"a": 3.907}, "sites": [["Sr", "1a", 0, 0, 0], ["Ti", "1b", 0.5, 0.5, 0.5], ["O", "3c", 0, 0.5, 0.5]], "relaxed_in": "r²SCAN", "starting_structure": "a measured one from the Crystallography Open Database"}, "notes_on_the_results": {"notes": ["Optical vibrations at Γ in cm⁻¹, each with the element that has the largest share of its kinetic energy: 87i (×3, 67% O), 161 (×3, 48% Sr), 250 (×3, 100% O), 536 (×3, 100% O). In a polar crystal these are the transverse frequencies.", "An imaginary frequency means that in r²SCAN the crystal would distort along that vibration. Moving the atoms along the vibration at 87i cm⁻¹ would lower the space group to P4mm, R3m or Amm2, or further, depending on how its components are combined.", "With an imaginary vibration, no element's frequency in step with its copies is given, nor the root mean square of all."]}, "run_times": {"this_calculation": ["Our DFT code, r²SCAN DFPT Γ-point phonons with their ground state (5 atoms, 256 k-points): 30 s on 4 vCPUs (Intel Xeon)."]}}